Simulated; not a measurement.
{"formula": "MnIn2TeO8", "space_group": "Cmmm", "property": "magnetocrystalline anisotropy and orbital moments", "method": {"name": "r²SCAN with spin–orbit coupling, in the projected form, by second variation", "program": "dft", "known_error": "On insulators with first-row d³ or high-spin d⁵ ions in our tests, it missed the measured anisotropy by up to 0.35 meV per magnetic atom. On eight of those in the DFT code, second variation missed by up to 0.13 meV, which was half of that crystal's measured value, and gave the wrong sign for one with a tiny anisotropy. r²SCAN has no unique form for spins that can tilt. On 60 random magnets with small cells, in the DFT code but with older PAW data and coarser k-meshes, the spin–orbit part in its multicollinear form, which we trust less, differed from the projected form's by a median of 21%, and had the other sign for 6. In the projected form, second variation came within 10% of self-consistent runs for 56 of the 58 of those that had both."}, "notes": ["These values belong to the calculated collinear order, which may well not be the real one, and another order would have others.", "In the calculated order, spins are opposed in half of the Mn–Mn pairs at 4.77 Å and in all at 6.20 Å. The real crystal's pattern can be another.", "The anisotropy is for 0 K, and includes the dipolar energy. We haven't tested the orbital moments against measurements.", "An element's sites are numbered as they come in the structure.", "The remaining notes are on the crystal's structure and ground state.", "In our tests on oxides, the gap in r²SCAN with a U missed measured ones by 0.5 eV on average, and was about as often too wide as too narrow.", "r²SCAN+U can choose the wrong magnetic order, or give one to a crystal that really has none."], "caution": "Some of these results are doubtful; see the notes after them.", "structure": {"cell": {"a": 6.568, "b": 6.913, "c": 6.203}, "sites": [["Mn", "2a", 0, 0, 0], ["In", "4l", 0, 0.5, 0.2424], ["Te", "2d", 0, 0, 0.5], ["O", "4g", 0.2819, 0, 0], ["O", "4h", 0.2901, 0, 0.5], ["O", "8n", 0, 0.1774, 0.2545]], "relaxed_in": "r²SCAN+U (U = 1.7 eV on Mn)", "starting_structure": "a guess, made by putting other elements into a known structure and scaling its cell"}, "values": {"anisotropy_constant_MJ_per_m3": 0.16, "anisotropy_energy_meV_per_magnetic_atom": 0.14, "easy_axis": "[0.08 1 0]", "hard_axis": "c", "direction_is_clear_of_the_known_error": false, "orbital_moments_μB": {"spins along [0.08 1 0]": {"Mn": -0.021, "O1": 0.003}, "spins along [1 −0.07 0]": {"Mn": -0.02, "O1": -0.001}}}, "ground_state": {"method": "r²SCAN+U", "program": "dft", "energy_above_hull_meV_per_atom": 94, "magnetic_order": "antiferromagnetic"}, "notes_on_the_results": {"notes": ["Spin–orbit coupling is added to the collinear state by second variation. In r²SCAN the spin moments within atomic spheres are Mn ±2.51, O1 ±0.06 μB. This calculation leaves out the U, so its moments and gap differ from the ground state's. Without spin–orbit coupling, and on a rough k-mesh, the gap is about 1.5 eV.", "The easiest direction comes out as [0.08 1 0]. Spins along [1 −0.07 0] cost 0.142 meV per magnetic atom more, and along c, the hardest, 0.249. The barrier between the first two is K = 0.161 MJ/m³. In our tests on insulators semilocal functionals have missed by as much as this K, so which direction is easiest is in some doubt. The order has less symmetry than the crystal, and this is for the domain whose spins are reversed by the shortest step along [1 −1 0] and kept by that along [110].", "In meV per magnetic atom, the energy along [1 −0.07 0] less that along [0.08 1 0] is made of +0.148 from spin–orbit coupling in second variation and −0.006 from the dipolar fields between the atoms (without a sample's shape). Half the change in each element's spin–orbit energy is Mn +0.136, In −0.012, Te +0.012, O +0.012. That splits what two elements cause together equally between them, and would add up to the first part if second order were exact.", "Orbital moments are means over a site's atoms, projected on orthogonalised (Löwdin) atomic orbitals, in second variation, and positive where parallel to the atom's spin.", "The dipolar part is summed over the spin density of the run without spin–orbit coupling. It leaves out each atom's field on itself, taking an atom to be all the points that lie nearest to it. With touching spheres as the atoms, it would be +0.008 meV per magnetic atom, in place of −0.006.", "In its projected form, r²SCAN sees the spin density only along the direction that is being tested, so a tilt of the spins away from that direction has no exchange field.", "The finest k-mesh has 360 points, with a smearing of 0.05 eV. The directions are compared by their free energies at that smearing. The PAW data and the cutoff, of 594 eV, are the defaults of the DFT code."]}, "run_times": {"this_property": ["r²SCAN single point (24 atoms, 45 k-points, spin-polarised): 38 s on 4 vCPUs (Intel Xeon).", "NumPy and SciPy, dipolar sum over the spin density: 22 s on 4 vCPUs (Intel Xeon).", "r²SCAN single point with force-theorem magnetic anisotropy, continued from the converged state (24 atoms, 45 k-points, 360-point k-mesh for the non-self-consistent bands, spin-polarised): 8.2 min on 4 vCPUs (Intel Xeon).", "Together these used 37 vCPU-minutes."]}}